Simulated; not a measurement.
{"what": "Modifying a surface, as before an etch: added Cl, on bare Si(100), with buckled dimers (p(2×2))", "coverage": "16 Cl atoms in the cell, which is 13.5 per nm², or 2 for each (1×1) cell of the unreconstructed face", "series": "The coverage changes, through 2, 4, 6, 8, 10, 12 and 16 in the cell.", "method": "Plane-wave PAW DFT in our DFT code, with a smooth cutoff centred on 570 eV, a Γ-centred 3×3 mesh, a dipole correction, and Gaussian smearing of 0.02 eV, extrapolated to zero. Slabs and gases were relaxed in r²SCAN+rVV10. RPBE, rev-vdW-DF2 and HSE06 are single points on the r²SCAN+rVV10 structures and lattice, and of those only rev-vdW-DF2 has dispersion. The cell keeps the untreated lattice, so a modified layer can be strained. Energies have no zero-point, thermal or spin–orbit terms, and none is a barrier. Each slab's energy had a search for lower electronic states, spin-polarised ones included (a lighter one in HSE06). Each gas is the lowest of a few shapes, in each functional's own lowest spin, which needn't be the measured ground state.", "starting_surface": "H₁₆Si₅₆, over 118.2 Å². The slab was cut from the bulk crystal, with 7 atomic layers and an H-capped back. The lowest 2 layers and their H are held. The p(2×2) buckling stands in for the real face's closely related c(4×2).", "search": "Basin hopping with short anneals, on the learned potentials PET-MAD-XS and PET-MAD-S (1.6), which have no spin, tried 16,588 structures, with the added atoms on the surface, in its bonds and beneath it. From the lowest, 200 more were tried on another learned potential. The lowest structures on like materials and with other added elements were also tried here, first on a learned potential. The surface's own atoms could move, but none was added or lost. A structure didn't count if a molecule had come off, if two like added atoms had bonded, if one lay among the held atoms, or if it stood over 6 Å above the starting top. DFT calculated 20 of them and relaxed 12, with PET-MAD-S choosing the optimiser's steps. The lowest in this cell needn't be the real surface's form, nor one that it can reach.", "known_errors": "This kind's check against measurements passed for structures, and missed for energies and levels. In r²SCAN+rVV10, 25 bond lengths of adatoms on metals, Si and Ge were off by a mean 1.3% (0.03 Å), and the commonest site was right in all 30 layers, though for I on Ni(100) the lowest structure was a rebuilt one, and not the measured overlayer. It overbound H, O, Cl and I on metals by a mean 12% of the bond to the free atom (0.41 eV in 14 cases, against a mark of 8%), and by 28% in the four with a halogen. On those 14, rev-vdW-DF2 erred by 12% and RPBE by 5%. They take the lowest calculated coverage, which can be below the measured one. In r²SCAN+rVV10, eight changes of a work function, ionisation energy or electron affinity were off by a mean 38% (0.51 eV, against a mark of 25%), and 11 of 12 measured signs were right. The largest error was 87% (2.6 eV), for O on diamond, where the search found a rebuilt layer that the real surface needn't have. No binding energy was checked on a semiconductor. Against nine measured enthalpies of reactions among main-group gases, the bare electronic energies were off by a mean 2% (0.16 eV) in r²SCAN+rVV10, 8% in RPBE, 5% in rev-vdW-DF2 and 2% in HSE06. Against four of tungsten's fluorides, which also lack spin–orbit coupling, r²SCAN+rVV10 overbound by a mean 7% (0.9 eV). Removal energies haven't been checked against measurements, and aren't etch rates. They can jump by several eV between coverages, with how well the hole heals. Of about 1,600 whose remaining atoms another calculation also reached, a fifth were over 10% lower with the rest in its lowest known form. RPBE's removal energies can be far below the others'. In one test each on Si, TiN and HfO₂, relaxing the slabs in RPBE at its own volume raised them by 1, 5 and 19% (up to 0.65 eV), which closed under a fifth of that difference. A second search, twice as hard and from another seed, ended over 0.05 eV a cell above or below the first in 3 of 78 plain overlayers, and in 33 of 76 rebuilt layers. Those 33 differed by a median 3% of the mean reaction energy (0.04 eV), and four by over 10%. On the same structures and one k-point, VASP differed from our DFT code by a mean 0.7% in both 173 reaction energies (0.01 eV) and 100 removal energies (0.03 eV). Lower structures can still have been missed. A rebuilt layer's shift of levels depends on the structure that its search ended in, which all the methods share. In 76 such layers a second search moved it by a mean 22% (0.24 eV) in r²SCAN+rVV10, and by up to 2 eV, with a change of sign. It moved 78 plain overlayers' shifts by a mean 4%, and seven of those by 0.05 to 0.5 eV.", "lowest_structure_in_r²SCAN+rVV10": "Back bonds broken in the cell: 8. Added atoms that lie beneath a neighbour: 0. Atoms other than H, N, O, S and halogens that lie over 1.2 Å from the starting places that they best match: 3 Si (up to 5.2 Å; 3 lifted by over 1.5 Å, and at most 3.6). New bonds among the surface's own atoms: 4 Si–Si.", "reaction_energies_eV (negative is downhill)": [{"reaction": "1/2 Cl₂(g) → Cl(surface)", "mean_from_the_starting_surface": {"r²SCAN+rVV10": -2.22, "RPBE": -1.74, "rev-vdW-DF2": -2.03, "HSE06": -2.0}, "methods_on_its_sign": "they agree", "mean_from_12_to_16_in_the_cell": {"r²SCAN+rVV10": -1.75, "RPBE": -1.34, "rev-vdW-DF2": -1.58, "HSE06": -1.52}}, {"reaction": "Cl(g) → Cl(surface)", "mean_from_the_starting_surface": {"r²SCAN+rVV10": -3.53, "RPBE": -3.04, "rev-vdW-DF2": -3.45, "HSE06": -3.31}, "methods_on_its_sign": "they agree"}, {"reaction": "HCl(g) → Cl(surface) + 1/2 H₂(g)", "mean_from_the_starting_surface": {"r²SCAN+rVV10": -1.26, "RPBE": -0.84, "rev-vdW-DF2": -1.17, "HSE06": -1.02}, "methods_on_its_sign": "they agree"}], "taking_off_an_atom": {"about": "The energy to take one atom of the surface into the gas, alone or with ligands from within 5 Å. PET-MAD-S ranked up to 12 unlike atoms that have enough within that reach, mostly with only their own and the nearest others, and DFT relaxed what the easiest of those left behind. That had no further search, so each value is an upper bound on its reaction's energy in this cell. A lone atom was taken from a modified site. Bonds and moves are net changes, since a like atom can drop into the hole. Only these products were tried.", "from_this_surface": [{"leaves_as": "SiCl₃(g)", "its_unpaired_electrons_in_r²SCAN+rVV10": 1, "energy_eV": {"r²SCAN+rVV10": 2.33, "RPBE": 1.25, "rev-vdW-DF2": 2.36, "HSE06": 1.84}, "methods_on_the_sign": "they agree", "bonds_cut": {"Si–Si": 1}, "its_ligands": "It had 3 of its 3 ligands already.", "atoms_tried": 6, "largest_move_of_the_rest_Å": 1.73}, {"leaves_as": "SiCl₂(g)", "its_unpaired_electrons_in_r²SCAN+rVV10": 0, "energy_eV": {"r²SCAN+rVV10": 1.81, "RPBE": 0.87, "rev-vdW-DF2": 1.52, "HSE06": 1.32}, "methods_on_the_sign": "they agree", "bonds_cut": {"Si–Si": 1, "Si–Cl": 1}, "net_bonds_gained_by_the_rest": {"Si–Cl": 1}, "its_ligands": "It had 2 of its 2 ligands already.", "atoms_tried": 6, "largest_move_of_the_rest_Å": 2.16}, {"leaves_as": "SiCl₄(g)", "its_unpaired_electrons_in_r²SCAN+rVV10": 0, "energy_eV": {"r²SCAN+rVV10": 1.67, "RPBE": 0.39, "rev-vdW-DF2": 1.42, "HSE06": 0.95}, "methods_on_the_sign": "they agree", "bonds_cut": {"Si–Si": 1, "Si–Cl": 1}, "its_ligands": "It had 3 of its 4 ligands, and took 1 from other atoms.", "atoms_tried": 6, "largest_move_of_the_rest_Å": 0.9}], "from_the_starting_surface": [{"leaves_as": "Si(g)", "its_unpaired_electrons_in_r²SCAN+rVV10": 2, "energy_eV": {"r²SCAN+rVV10": 6.2, "RPBE": 5.56, "rev-vdW-DF2": 5.83, "HSE06": 6.2}, "methods_on_the_sign": "they agree", "bonds_cut": {"Si–Si": 3}, "atoms_tried": 4, "largest_move_of_the_rest_Å": 0.83}]}, "the_modified_layer": {"about": "All in r²SCAN+rVV10, as means over each group. For the surface's own atoms, two numbers are the values before and after the modification. Bonds are judged by distance. A back bond joins two of the starting surface's atoms, other than H and terminal groups, and counts as broken once it's 25% longer or another atom has gone into it. ICOHP (more negative for a stronger covalent bond, and not a bond energy) and the bond order ICOBI come from our DFT code's own, still provisional projection, and compare only between bonds of the same elements. Bader's charges are left out where their basins are in doubt. Löwdin's depend on the projection, and show only trends.", "added_atoms": [{"atoms": "16 Cl, bonded to 1 Si", "height_over_those_Å": 1.02, "Bader_charge_e": -0.76, "Löwdin_charge_e": -0.2, "Cl–Si": {"length_Å": 2.054, "range_Å": [2.03, 2.09], "ICOHP_eV": -7.16, "ICOBI": 0.89}}], "lowest_and_highest_added_atom_over_the_starting_top_Å": [0.22, 5.47], "mean_distance_to_the_nearest_like_added_atom_Å": {"Cl": 3.31}, "the_surface's_atoms": [{"atoms": "4 Si, bonded to 1 Cl of the added atoms", "rise_Å": -0.21, "Bader_charge_e": [0.17, 0.66], "change_of_Löwdin_charge_e": 0.39, "back_bonds_an_atom": {"before": 3.5, "kept": 2.5, "broken": 1.0, "new": {"Si": 0.5}}, "kept_back_bonds": {"to": "Si", "length_Å": [2.375, 2.362], "ICOHP_eV": [-5.3, -5.45], "ICOBI": [0.935, 0.889]}}, {"atoms": "2 Si, bonded to 2 Cl of the added atoms", "rise_Å": 0.53, "Bader_charge_e": [-0.35, 1.31], "change_of_Löwdin_charge_e": 0.43, "back_bonds_an_atom": {"before": 3.0, "kept": 2.0, "broken": 1.0}, "kept_back_bonds": {"to": "Si", "length_Å": [2.332, 2.347], "ICOHP_eV": [-5.71, -5.54], "ICOBI": [0.956, 0.878]}}, {"atoms": "1 lifted Si, bonded to 2 Cl of the added atoms", "rise_Å": 2.99, "Bader_charge_e": [-0.35, 1.51], "change_of_Löwdin_charge_e": 0.36, "back_bonds_an_atom": {"before": 3.0, "kept": 1.0, "broken": 2.0, "new": {"Si": 1.0}}, "kept_back_bonds": {"to": "Si", "length_Å": [2.338, 2.426], "ICOHP_eV": [-5.84, -5.14], "ICOBI": [1.142, 0.835]}}, {"atoms": "2 lifted Si, bonded to 3 Cl of the added atoms", "rise_Å": 3.08, "Bader_charge_e": [0.32, 2.25], "change_of_Löwdin_charge_e": 1.05, "back_bonds_an_atom": {"before": 3.0, "kept": 0.0, "broken": 3.0, "new": {"Si": 1.0}}}], "broken_back_bonds_in_the_cell": 8}, "levels_eV": {"about": "The edges are the highest filled and lowest empty levels on the mesh, from the vacuum over the top face. The whole slab's are often states of its untreated back. They are a thin slab's, which may be surface states, and aren't the bulk's ionisation energy or electron affinity.", "edges": {"r²SCAN+rVV10": {"before": {"whole_slab": [-5.34, -4.99]}, "after": {"whole_slab": [-6.35, -4.77]}}, "HSE06": {"before": {"whole_slab": [-5.5, -4.79]}, "after": {"whole_slab": [-6.69, -4.67]}}}, "rise_of_the_vacuum_level_over_the_held_atoms'_potential": {"r²SCAN+rVV10": 0.69, "RPBE": 0.71, "rev-vdW-DF2": 0.73, "HSE06": 0.8}}, "other_structures": {"others_that_r²SCAN+rVV10_relaxed_to_within_0.01_to_0.2_eV_a_cell": 0}, "structure": {"about": "Relaxed in r²SCAN+rVV10, in Cartesian Å, and without its 48 deepest atoms.", "cell": [[10.872, 0.0, 0.0], [0.0, 10.872, 0.0], [0.0, 0.0, 29.0]], "added": ["Cl 1.65 1.07 16.69", "Cl 6.46 7.11 14.81", "Cl 4.21 0.91 14.65", "Cl 1.89 9.40 14.64", "Cl 9.60 6.35 14.37", "Cl 7.24 3.98 14.36", "Cl 1.36 3.74 14.26", "Cl 9.86 1.35 14.25", "Cl 4.81 8.79 12.51", "Cl 4.18 4.63 12.35", "Cl 8.96 9.40 12.34", "Cl 7.01 1.23 12.10", "Cl 1.49 6.59 12.10", "Cl 9.65 3.94 11.94", "Cl 1.31 9.82 11.44", "Cl 3.77 1.41 11.44"], "others": ["Si 2.22 0.52 14.81", "Si 7.71 5.88 13.79", "Si 0.82 1.91 13.48", "Si 7.44 6.15 11.43", "Si 0.17 2.55 11.23", "Si 2.82 5.45 11.03", "Si 8.14 10.77 11.03", "Si 5.76 7.83 10.94", "Si 9.64 1.25 9.82", "Si 1.47 3.95 9.82", "Si 4.13 6.79 9.63", "Si 6.80 9.46 9.63", "Si 8.95 6.35 9.60", "Si 7.24 4.64 9.60", "Si 1.86 10.03 9.47", "Si 3.56 0.86 9.46", "Si 8.23 2.73 8.55", "Si 10.86 5.36 8.55", "Si 2.76 8.18 8.35", "Si 5.41 10.83 8.34", "Si 2.70 2.68 8.29", "Si 0.04 0.02 8.29", "Si 8.14 8.12 8.28", "Si 5.47 5.45 8.28"]}, "run_times": ["r²SCAN+rVV10 relaxation of the starting surface in our DFT code, with other functionals' single points (72 atoms): 426 s on 16 vCPUs (AMD EPYC).", "r²SCAN+rVV10 relaxations of a gas in our DFT code, with other functionals' single points, 8 runs (1 to 5 atoms): 29 to 470 s each on 8 vCPUs (AMD EPYC).", "relaxations with the treatment undone, on the learned potential PET-MAD-S (1.6): 33 s on 16 vCPUs (AMD EPYC).", "r²SCAN+rVV10 relaxations of the surfaces that products leave behind, in our DFT code, with other functionals' single points, 2 runs (71 to 84 atoms): 1,084 to 1,452 s each on 16 vCPUs (AMD EPYC).", "HSE06 single points in our DFT code, from r²SCAN+rVV10's states, 2 runs (71 to 88 atoms): 52 to 82 s each on one H200.", "basin hopping on the learned potentials PET-MAD-XS and PET-MAD-S (1.6), 2 runs (88 atoms): 1,798 to 2,662 s each on 16 vCPUs (AMD EPYC, Intel Xeon).", "random changes to structures, with no calculation: 6 s on 4 vCPUs (AMD EPYC).", "relaxations with a learned potential, and not DFT, 4 runs (88 atoms): 1 to 24 s each on one shared H100.", "r²SCAN+rVV10 relaxations of a coverage's candidates in our DFT code, with other functionals' single points (88 atoms): 1,129 s on 16 vCPUs (AMD EPYC).", "a look for atoms to remove, on the learned potential PET-MAD-S (1.6): 58 s on 16 vCPUs (AMD EPYC)."]}